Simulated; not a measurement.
{"formula": "C6H18Cl2CoN18O4", "space_group": "P1", "property": "orbital make-up of the electronic states", "method": {"name": "r²SCAN+rVV10, with Löwdin's projections of the states", "program": "our DFT code", "known_error": "In our tests on 61 crystals, our DFT code and VASP agreed within 0.05 eV on a centre and 1 point on a share nine times in ten, but another choice of orbitals often changes a share by 10 to 60% of itself, and typically moves a centre by 0.1 eV, or by 0.3 for an early metal's d and 0.7 for a metal's p."}, "notes": ["Our DFT code projects the states on free atoms' orbitals, made orthogonal by Löwdin's method, and our own script averages over energy, so counts and shares are approximate.", "A shell's centre is the mean energy of the middle 80% of its filled states, over all its element's atoms, and its marks are the means around their 10% and 90% points. Its count includes its share of the bonds, so a formally empty shell has one too.", "Energies are from the valence-band top, and states are counted down to −12 eV. A shell may have gaps between its marks, so its centre is a mean and needn't be a level. Weight in a distant band can pull a mark far out, and the centre too.", "The shares of the highest filled and the lowest empty state are means over any states that are degenerate with them. Those within 0.3 eV can differ, since a flatter band nearby can outweigh that state.", "The rest of the states lies in shells that aren't named, such as most elements' outer s, or in no orbital, as between the atoms. Most metals' empty p shells aren't projected on, so their neighbours' counts and shares take in part of that weight.", "The remaining notes are on the crystal's structure and ground state.", "Without a U, the gap in r²SCAN+rVV10 of a compound with moments on an open d shell can be several times too narrow.", "r²SCAN+rVV10 can choose the wrong magnetic order, or give one to a crystal that really has none."], "caution": "The crystal's structure or ground state is in some doubt; see the notes after the results.", "values": {"filled_shells": {"Co 3d": {"electrons_per_atom": 7.5, "centre_eV": -1.46, "lower_mark_eV": -5.1, "upper_mark_eV": -0.4}, "C 2p": {"electrons_per_atom": 1.9, "centre_eV": -7.02, "lower_mark_eV": -10.3, "upper_mark_eV": -2.7}, "O 2p": {"electrons_per_atom": 4.6, "centre_eV": -5.54, "lower_mark_eV": -10.2, "upper_mark_eV": -3.3}, "N 2p": {"electrons_per_atom": 3.3, "centre_eV": -6.6, "lower_mark_eV": -10.5, "upper_mark_eV": -2.8}, "H 1s": {"electrons_per_atom": 0.5, "centre_eV": -8.84, "lower_mark_eV": -10.8, "upper_mark_eV": -4.6}, "Cl 3p": {"electrons_per_atom": 3.5, "centre_eV": -4.27, "lower_mark_eV": -10.3, "upper_mark_eV": -3.0}}, "shares_within_0.3_eV_of_the_valence_band_top_percent": {"Co 3d": 64, "N 2p": 23, "C 2p": 1, "H 1s": 1, "the rest": 10}, "shares_within_0.3_eV_of_the_conduction_band_bottom_percent": {"Co 3d": 63, "N 2p": 21, "C 2p": 2, "H 1s": 1, "the rest": 13}, "shares_of_the_highest_filled_state_percent": {"Co 3d": 63, "N 2p": 24, "C 2p": 1, "H 1s": 1, "the rest": 11}, "shares_of_the_lowest_empty_state_percent": {"Co 3d": 63, "N 2p": 21, "C 2p": 2, "H 1s": 1, "the rest": 12}, "other_spins_edge_below_the_valence_band_top_eV": 0.62, "other_spins_edge_above_the_conduction_band_bottom_eV": 1.04, "top_and_bottom_have_opposite_spins": false}, "structure": {"cell": {"a": 6.112, "b": 8.982, "c": 9.186, "alpha": 119.19, "beta": 90.38, "gamma": 90.92}, "sites": [["Co", "1a", 0, 0, 0], ["C", "1a", 0.0758, 0.3178, 0.0274], ["C", "1a", 0.0804, 0.9829, 0.2807], ["C", "1a", 0.0935, 0.7183, 0.6907], ["C", "1a", 0.3994, 0.324, 0.9336], ["C", "1a", 0.4087, 0.0758, 0.3757], ["C", "1a", 0.4132, 0.6071, 0.6641], ["O", "1a", 0.1243, 0.331, 0.6733], ["O", "1a", 0.7963, 0.1806, 0.662], ["O", "1a", 0.8095, 0.4823, 0.8132], ["O", "1a", 0.8185, 0.3384, 0.5181], ["N", "1a", 0.1576, 0.1635, 0.9618], ["N", "1a", 0.1674, 0.0491, 0.1932], ["N", "1a", 0.176, 0.4959, 0.4082], ["N", "1a", 0.1919, 0.7939, 0.8377], ["N", "1a", 0.1949, 0.5965, 0.0688], ["N", "1a", 0.1947, 0.9399, 0.5126], ["N", "1a", 0.2249, 0.4234, 0.0139], ["N", "1a", 0.2264, 0.5996, 0.5773], ["N", "1a", 0.2275, 0.9967, 0.3972], ["N", "1a", 0.3644, 0.1674, 0.9026], ["N", "1a", 0.378, 0.1064, 0.2519], ["N", "1a", 0.3982, 0.7243, 0.8202], ["N", "1a", 0.7869, 0.2395, 0.1381], ["N", "1a", 0.8141, 0.866, 0.0781], ["N", "1a", 0.8184, 0.918, 0.7905], ["N", "1a", 0.8739, 0.3576, 0.0916], ["N", "1a", 0.8753, 0.9161, 0.2474], ["N", "1a", 0.8873, 0.7536, 0.6636], ["H", "1a", 0.1671, 0.3732, 0.3858], ["H", "1a", 0.2094, 0.0438, 0.6285], ["H", "1a", 0.2114, 0.6148, 0.9682], ["H", "1a", 0.3059, 0.5084, 0.3451], ["H", "1a", 0.3211, 0.6599, 0.151], ["H", "1a", 0.3212, 0.8606, 0.4973], ["H", "1a", 0.5431, 0.3727, 0.9019], ["H", "1a", 0.5505, 0.5259, 0.6069], ["H", "1a", 0.5538, 0.1061, 0.4532], ["H", "1a", 0.6254, 0.2185, 0.1051], ["H", "1a", 0.6514, 0.8892, 0.076], ["H", "1a", 0.6567, 0.9046, 0.8107], ["H", "1a", 0.7982, 0.2909, 0.2645], ["H", "1a", 0.8267, 0.8338, 0.2889], ["H", "1a", 0.8295, 0.0024, 0.7459], ["H", "1a", 0.834, 0.7373, 0.0052], ["H", "1a", 0.8411, 0.4829, 0.1693], ["H", "1a", 0.8417, 0.7224, 0.5446], ["Cl", "1a", 0.599, 0.677, 0.3388], ["Cl", "1a", 0.8879, 0.3333, 0.667]], "relaxed_in": "r²SCAN+rVV10", "starting_structure": "a measured one from the Crystallography Open Database"}, "ground_state": {"method": "r²SCAN+rVV10", "program": "our DFT code", "energy_above_hull_meV_per_atom": 431, "magnetic_order": "ferromagnetic", "kind_of_order_is_decided_in_this_method": false}, "notes_on_the_results": {"notes": ["What a shell has below the lowest energy that is counted, as in the 2s bands of N, O and F, is left out, so its count can be short. That limit may run through a band here, so the marks and centres of C 2p, O 2p, N 2p, H 1s and Cl 3p may depend on it.", "The remaining notes are on the crystal's structure and ground state.", "Its volume ends 7% smaller than in the measured structure from which it began. The calculation leaves out thermal and zero-point expansion.", "An atom of Co has a shortest bond of 1.89 Å, against 2.06 in the starting structure. So it may have ended in a lower spin state than the real crystal's, and then the structure, moments and gap aren't the real one's.", "The crystal's relaxation began in space group P3 with 49 atoms in the primitive cell, and didn't keep that symmetry.", "The magnetic order is undecided, since the orders that were compared may have ended in different structures or states."]}, "run_times": {"this_property": ["Our DFT code, r²SCAN+rVV10 single point with density of states (49 atoms, 48 k-points, 441-point k-mesh for the density of states, spin-polarised): 7.9 min on 16 vCPUs (AMD EPYC)."]}}